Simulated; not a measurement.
{"formula": "CsCoUS3", "space_group": "Cmcm", "property": "relaxed structure and formation energy", "method": {"name": "r²SCAN+rVV10", "program": "dft", "known_error": "On compounds of Pa to Cm in our tests, with or without rVV10, it missed over 50 measured formation enthalpies by 0.07 to 0.08 eV per atom and 147 volumes by 2.2% on average. Its competing phases and elements may have used any of our builds. Put on one zero, their energies agreed within 0.13 meV per atom in nine of ten, but about one magnetic run in fifty ended in another state."}, "notes": ["A learned potential took the relaxation's first steps, and DFT finished it. No distortion of lower symmetry was looked for, except any that an order of spins or orbitals brings, so the crystal may be unstable against one.", "In our tests the cohesive energies of 22 transition metals missed by 0.4 eV per atom on average, and a compound carries its elements' errors in proportion.", "In our tests the cohesive energies of Th to Cm missed by up to 1 eV per atom.", "The states at the Fermi level are averaged over about 0.1 eV.", "A label such as S1 counts that element's sites, in the structure's order.", "A partly filled 5f shell has several states in r²SCAN, and a calculation can end in one that is up to 0.1 eV per atom above the lowest, with another gap and another ranking of the magnetic orders.", "The moments on uranium are the spins alone, without the orbital moment, which opposes the spin and is usually as large or larger. The real moments on uranium, and their order, may be quite different, or they may vanish.", "Uranium has no stable isotope, so this crystal is radioactive.", "r²SCAN+rVV10 can give a metal moments that are too large, or that the real one lacks, and can choose the wrong order."], "caution": "Some of these results are doubtful; see the notes after them.", "values": {"formation_energy_eV_per_atom": -1.468, "cohesive_energy_eV_per_atom": 4.97, "band_gap_eV": 0.0, "states_at_fermi_level_per_eV_per_atom": 0.26, "unenhanced_sommerfeld_coefficient_mJ_per_K2_per_mol_of_atoms": 0.62, "density_g_per_cm3": 5.63, "volume_Å3_per_atom": 25.85, "magnetic_order": "ferrimagnetic", "kind_of_order_is_decided_in_this_method": false, "net_moment_μB_per_formula_unit": 0.0, "dimensions_of_bonding": 3, "is_polar": false, "nearest_neighbours_Å": {"Co–S": 2.27, "U–S": 2.69, "Cs–S": 3.46}, "neighbours": {"Cs": "8 S (2 at 3.46, 4 at 3.59 and 2 at 3.68 Å)", "Co": "4 S (2 at 2.27 and 2 at 2.40 Å) and 4 U at 3.31 Å [CoS₄ tetrahedron, angles 107 to 120°]", "U": "6 S (2 at 2.69 and 4 at 2.72 Å) and 4 Co at 3.31 Å [US₆ octahedron]", "S1": "2 Co at 2.40 Å (110° apart), 2 U at 2.69 Å and 2 Cs at 3.46 Å", "S2": "1 Co at 2.27 Å, 2 U at 2.72 Å and 3 Cs (2 at 3.59 and 1 at 3.68 Å)"}, "shortest_distances_of_other_pairs_Å": {"Cs–Cs": 3.93, "Co–Co": 3.93, "U–U": 3.93, "Cs–Co": 3.94}}, "structure": {"cell": {"a": 3.925, "b": 15.288, "c": 10.338}, "sites": [["Cs", "4c", 0, 0.2652, 0.25], ["Co", "4c", 0, 0.5419, 0.25], ["U", "4a", 0, 0, 0], ["S", "4c", 0, 0.9518, 0.25], ["S", "8f", 0, 0.3834, 0.56]], "relaxed_in": "r²SCAN+rVV10", "before_relaxation": {"source": "a calculated one from the Alexandria database", "space_group": "Cmcm", "cell": {"a": 3.834, "b": 15.721, "c": 10.108}, "sites": [["Cs", "4c", 0, 0.2603, 0.25], ["Co", "4c", 0, 0.5287, 0.25], ["U", "4a", 0, 0, 0], ["S", "4c", 0, 0.9487, 0.25], ["S", "8f", 0, 0.3889, 0.5662]]}}, "notes_on_the_results": {"notes": ["Another order lies about as low in the rougher runs, and the net moment is small, so the kind of order isn't decided.", "Through its 4 S, Co shares edges with 4 U, and corners with 2 Co (Co–S–Co 110°). Through its 6 S, U shares edges with 4 Co and 2 U, and corners with 2 U (U–S–U 148°). That count leaves out Cs.", "The formation energy is relative to bcc Cs, ferromagnetic fcc Co (lower in r²SCAN+rVV10 than its usual form), α-U and orthorhombic S₈.", "No energy above the hull was calculated in this method.", "Its electrons could fill whole bands, but these overlap the next by at least 0.93 eV. r²SCAN puts the filled 5f levels of uranium too high and the empty ones too low, which can close a gap, and then makes its magnetic order unreliable.", "Without a U, r²SCAN+rVV10 can turn an insulating sulfide or selenide with moments into a metal, as r²SCAN did GaV₄S₈ in our tests.", "The d and f electrons can settle in several states here, and a plain start needn't reach the lowest. So after a first relaxation and search of the magnetic orders, the DFT code searched for it, on coarse settings and with no symmetry imposed. The r²SCAN+rVV10 structure and order were then found again, starting from that search's orbitals. A lower state may still exist, as in a larger cell. Each search of the orbitals was also tried with a negligible U, of 10⁻⁶ eV, which can change where it ends. The crystal isn't compared with competing phases, since their orbitals weren't searched in that way. The ground state wasn't run with spin–orbit coupling."]}, "run_times": {"relaxation_and_ground_state": ["The learned potential PET-OMat, first guess at the structure, which DFT may not use (12 atoms): 12 s on 4 vCPUs (AMD EPYC).", "r²SCAN+rVV10 single point, 8 runs (12 atoms): from 24 s (40 k-points, light settings) to 48 s (40 k-points, spin-polarised, light settings) on 4 vCPUs (Intel Xeon), summing to 5.2 min.", "r²SCAN+rVV10 single point, 14 runs (spin-polarised): from 11 s (24 atoms, 20 k-points, light settings) to 54 s (24 atoms, 60 k-points) on 16 vCPUs, summing to 5.8 min.", "r²SCAN+rVV10 relaxation, 4 runs (spin-polarised): from 3.7 min (12 atoms, 81 k-points, 6 steps) to 7.0 min (12 atoms, 144 k-points, 8 steps) on 16 vCPUs, summing to 21 min.", "r²SCAN+rVV10 relaxation, 2 runs (12 atoms, 120 k-points, spin-polarised): 4.7 min (5 steps) and 7.4 min (6 steps) on 4 vCPUs (Intel Xeon).", "r²SCAN+rVV10 single point, 5 runs (spin-polarised): from 47 s (12 atoms, 120 k-points, light settings) to 12 min (24 atoms, 72 k-points, light settings) on 16 vCPUs (Intel Xeon), summing to 35 min.", "r²SCAN+rVV10 single point, 23 runs: from 50 s (12 atoms, 120 k-points, light settings) to 19 min (24 atoms, 72 k-points, spin-polarised, light settings) on 4 vCPUs (Intel Xeon), summing to 75 min.", "r²SCAN+rVV10 search for the lowest filling of the orbitals, 6 runs (12 atoms, 10 k-points, spin-polarised, light settings): 61 s to 1.8 min each on 4 vCPUs (Intel Xeon), summing to 7.9 min.", "r²SCAN+rVV10 single point, with its SCF unconverged (24 atoms, 72 k-points, spin-polarised, light settings): 27 min on 4 vCPUs (Intel Xeon).", "r²SCAN+rVV10 single point with band energies (12 atoms, 320 k-points, bands at 160 k-points, spin-polarised): 91 s on 16 vCPUs (Intel Xeon).", "r²SCAN+rVV10 single point with band energies (12 atoms, 320 k-points, bands at 17 k-points, spin-polarised): 3.1 min on 4 vCPUs (Intel Xeon).", "Together these used 26 vCPU-hours."]}}